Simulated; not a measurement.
{"formula": "YAgSiS4", "space_group": "P2_1/m", "property": "elastic stiffness", "method": {"name": "r²SCAN, from the stresses under small strains with the atoms relaxed, at 0 K", "program": "dft", "known_error": "In our tests of r²SCAN on semiconductors and insulators without moments, the bulk modulus was typically 6% from the measured one (167 crystals), and the shear modulus 4%, mostly too high (57)."}, "notes": ["The remaining notes are on the crystal's structure and ground state.", "r²SCAN puts Cu's and Ag's filled d levels too high, so such a compound's gap is typically 0.6 to 1.1 eV too narrow, and can close."], "caution": "Some of these results are doubtful; see the notes after them.", "structure": {"cell": {"a": 6.409, "b": 6.636, "c": 7.487, "beta": 96.02}, "sites": [["Ag", "2e", 0.1518, 0.25, 0.0191], ["Y", "2e", 0.2245, 0.25, 0.5571], ["Si", "2e", 0.7217, 0.25, 0.6896], ["S", "2e", 0.49, 0.25, 0.8631], ["S", "2e", 0.6001, 0.25, 0.4172], ["S", "4f", 0.06, 0.5043, 0.2685]], "relaxed_in": "r²SCAN", "starting_structure": "a calculated one from the Alexandria database"}, "values": {"bulk_modulus_GPa": null, "shear_modulus_GPa": null, "young_modulus_GPa": null, "poisson_ratio": null, "elastically_stable": null, "elastic_constants_GPa": null, "density_g_per_cm3": 3.7}, "ground_state": {"method": "r²SCAN", "program": "dft", "energy_above_hull_meV_per_atom": 56, "magnetic_order": "none"}, "notes_on_the_results": {"notes": ["A strain of about 1% moves atoms by up to 0.34 Å, too far for the stresses to be taken as linear in it, so there are no reliable elastic constants. The crystal is very soft along that motion, or unstable. Atoms of the site Ag move furthest, one of them roughly along b, under the strain ε₂ = −1%, ε₄ = +1.5% (x along a and y in the plane of a and b).", "A linear fit to the stresses all the same gives, in GPa, C₁₁ = 108, C₁₂ = 26.8, C₁₃ = 31.9, C₂₂ = 68.0, C₂₃ = 22.0, C₃₃ = 53.1, C₄₄ = −44.5, C₅₅ = 6.6, C₆₆ = −79.6, C₁₅ = −11.8, C₂₅ = −4.9, C₃₅ = −15.0, C₄₆ = −59.0 (atoms relaxed under strains of about 1%, x along a and y in the plane of a and b). By those the crystal would be mechanically unstable, but such a fit can't show that it is. These numbers may be far off, and don't count as results."]}, "run_times": {"this_property": ["r²SCAN relaxation in a fixed cell for the elastic constants, 8 runs (14 atoms, 60 k-points): from 11 s (5 steps) to 31 s (9 steps) on 16 vCPUs (AMD EPYC), summing to 2.7 min."]}}